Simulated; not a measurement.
{"formula": "Ca4Cd3In", "space_group": "I4/mmm", "property": "electric field gradients and quadrupole couplings", "method": {"name": "r²SCAN", "program": "dft", "known_error": "In our tests on 74 crystals, 83 quadrupole couplings of various elements lay typically 10% from the measured ones, and within 25% four times in five, though small ones can be far off."}, "notes": ["The gradients are for atoms at rest. Vzz is the tensor's principal value of largest size. A coupling is the size of eQVzz/h, for the isotope's tabulated quadrupole moment Q (Stone, IAEA, INDC(NDS)-0833, 2021). A site's number counts its element's sites in the structure's order.", "Spin–orbit coupling is left out, which can move the gradients at and beside In. In our tests it moved some heavy elements' by next to nothing, and Bi's in Bi₂Se₃ by over half."], "caution": "Some of these results are doubtful; see the notes after them.", "structure": {"cell": {"a": 5.427, "c": 15.167}, "sites": [["Ca", "8g", 0, 0.5, 0.1252], ["Cd", "2a", 0, 0, 0], ["Cd", "4e", 0, 0, 0.2495], ["In", "2b", 0, 0, 0.5]], "relaxed_in": "r²SCAN", "starting_structure": "a calculated one from the Alexandria database"}, "values": {"sites": {"Ca": {"Vzz_1e21_V_per_m2": -0.35, "asymmetry": 0.94, "isotope": "43Ca", "quadrupole_coupling_size_MHz": 0.343, "highest_NQR_line_MHz": 0.067}, "Cd1": {"Vzz_1e21_V_per_m2": -1.51, "asymmetry": 0.0}, "Cd2": {"Vzz_1e21_V_per_m2": 0.84, "asymmetry": 0.0}, "In": {"Vzz_1e21_V_per_m2": 2.15, "asymmetry": 0.0, "Vzz_axis": "along c", "isotope": "115In", "quadrupole_coupling_size_MHz": 40.1, "highest_NQR_line_MHz": 6.68}}}, "ground_state": {"method": "r²SCAN", "program": "dft", "energy_above_hull_meV_per_atom": 0, "magnetic_order": "none"}, "notes_on_the_results": {"notes": ["At In, a coarser mesh of k-points changes the gradient by 10%.", "By Löwdin's projections, In's p orbital along the axis of Vzz holds 1.00 electrons, and the two across it 1.03 each on average. These counts move charge from anions to cations, so they compare only between sites with like neighbours, and to about 0.03 electron. In our tests an imbalance of under 0.2 electron followed the gradient poorly.", "At Ca, Cd1 and Cd2, a coarser mesh of k-points may change the gradient by up to a quarter, or by 0.04 × 10²¹ V/m² where it is small.", "Where the asymmetry is near 1, Vzz's sign and axis say little."]}, "run_times": {"this_property": ["r²SCAN single point with electric field gradients (8 atoms, 1,944 k-points): 17 s on 16 vCPUs (Intel Xeon).", "r²SCAN single point with electric field gradients (8 atoms, 864 k-points): 35 s on 4 vCPUs (Intel Xeon).", "r²SCAN single point (8 atoms, 392 k-points): 24 s on 4 vCPUs (Intel Xeon).", "Together these used 8.5 vCPU-minutes."]}}